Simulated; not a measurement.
{"formula": "C8H10BaN2O7", "space_group": "C2/c", "property": "spin–orbit splittings at the band edges", "method": {"name": "r²SCAN with spin–orbit coupling", "program": "dft", "known_error": "In our tests on 11 semiconductors with no atom heavier than tellurium, r²SCAN's split-off energies were typically 5% under the measured ones (in Carrier and Wei, arXiv:cond-mat/0403409), while its gaps are usually too narrow, and its spin splittings have had only one test against measurement (Sakano et al., arXiv:1205.3005)."}, "notes": ["The bands, and so the gap, were made self-consistent with spin–orbit coupling, with no atom moved.", "The crystal has an inversion, which with time reversal keeps every level twofold, so no band's spins are split.", "Coordinates of k are in the reciprocal axes of the conventional cell.", "The remaining notes are on the crystal's structure and ground state.", "The gap in r²SCAN+rVV10 is typically 20 to 30% too narrow, by our tests."], "values": {"r²SCAN_gap_without_the_coupling_eV": 4.27, "r²SCAN_gap_with_the_coupling_eV": 4.27, "valence_top_at": "Γ", "conduction_bottom_at": "zone-boundary point k = (0.5, 0.5, 0)", "valence_spin_splitting_meV": 0, "valence_spin_splitting_coefficient_α_eV_Å": 0, "conduction_spin_splitting_meV": 0, "conduction_spin_splitting_coefficient_α_eV_Å": 0}, "structure": {"cell": {"a": 4.565, "b": 13.162, "c": 17.715, "beta": 94.51}, "sites": [["Ba", "4e", 0, 0.075, 0.25], ["C", "8f", 0.0655, 0.4313, 0.1448], ["C", "8f", 0.0865, 0.2077, 0.0594], ["C", "8f", 0.1207, 0.3718, 0.4161], ["C", "8f", 0.2033, 0.3555, 0.9816], ["O", "4e", 0, 0.7257, 0.25], ["O", "8f", 0.0484, 0.1673, 0.3906], ["O", "8f", 0.0433, 0.4873, 0.8334], ["O", "8f", 0.1877, 0.1036, 0.8319], ["N", "8f", 0.0529, 0.3054, 0.0402], ["H", "8f", 0.0429, 0.3856, 0.938], ["H", "8f", 0.07, 0.2265, 0.7897], ["H", "8f", 0.1737, 0.0797, 0.9934], ["H", "8f", 0.2355, 0.4261, 0.4542], ["H", "8f", 0.2158, 0.1721, 0.6115]], "relaxed_in": "r²SCAN+rVV10", "starting_structure": "a measured one from the Crystallography Open Database"}, "ground_state": {"method": "r²SCAN+rVV10", "program": "dft", "energy_above_hull_meV_per_atom": 149, "magnetic_order": "none"}, "notes_on_the_results": {"notes": ["Without the coupling, neither edge is a threefold level that lies clear of the other bands, so no split-off energy is given."]}, "run_times": {"this_property": ["r²SCAN single point, 2 runs (56 atoms): 9 s (20 k-points) and 17 s (90 k-points) on 16 vCPUs (AMD EPYC).", "r²SCAN single point with band energies, 2 runs (56 atoms, 20 k-points): 20 s (bands at 39 k-points) and 23 s (bands at 48 k-points) on 16 vCPUs (AMD EPYC).", "r²SCAN+SOC single point with band energies (56 atoms, 20 k-points, with a search for the band edges over many further k-points): 35 s on 16 vCPUs (AMD EPYC).", "Together these used 28 vCPU-minutes."]}}